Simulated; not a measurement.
{"formula": "YFe11Si", "space_group": "C2/m", "property": "plasma frequency and Fermi velocity", "method": {"name": "r²SCAN", "program": "The DFT code and BoltzTraP2 26.3.1", "known_error": "In our tests on 28 metals, its plasma frequencies missed the measured ones by 13% in the median and were mostly too high, most of all in the magnets Fe and FeSn, at 1.7 and 2.6 times the measured."}, "notes": ["BoltzTraP2 interpolated the bands from 2682 irreducible k-points. The sums over the Fermi surface are at 300 K, without spin–orbit coupling. The plasma frequency is Drude's, unscreened. All electrons are taken to have one mean free path λ, which isn't calculated. Correlations that make electrons heavier are left out.", "These are the figures of the magnetic order that is given, and can change much with that order.", "The remaining notes are on the crystal's structure and ground state.", "r²SCAN puts the magnetic metals Cr, Fe and Co too low in energy beside many of their compounds, so one that has been made can seem unstable, most of all where that element is among its competing phases.", "r²SCAN can give a metal moments that are too large, or that the real one lacks, and can choose the wrong order."], "values": {"plasma_frequency_eV": 3.47, "rms_fermi_velocity_1e5_m_per_s": 3.06, "resistivity_times_mean_free_path_1e-16_ohm_m2": 16.1, "lowest_plasma_frequency_eV": 3.31, "highest_plasma_frequency_eV": 3.73, "resistivity_times_mean_free_path_along_best_axis_1e-16_ohm_m2": 14.4, "resistivity_times_mean_free_path_along_worst_axis_1e-16_ohm_m2": 17.6, "spin_polarisation_of_current_percent": 62}, "structure": {"cell": {"a": 4.788, "b": 11.878, "c": 6.473, "beta": 112.22}, "sites": [["Y", "2a", 0, 0, 0], ["Fe", "2d", 0, 0.5, 0.5], ["Fe", "4e", 0.25, 0.25, 0], ["Fe", "8j", 0.1143, 0.3868, 0.2263], ["Fe", "8j", 0.1825, 0.1794, 0.3591], ["Si", "2c", 0, 0, 0.5]], "relaxed_in": "r²SCAN", "starting_structure": "a calculated one from the Alexandria database"}, "ground_state": {"method": "r²SCAN", "program": "dft", "energy_above_hull_meV_per_atom": 63, "magnetic_order": "ferromagnetic"}, "notes_on_the_results": {"notes": ["The plasma frequency is 3.73 eV at 19° from the normal to the bc plane, 3.35 at 19° from c and 3.31 along b, with a root mean square of 3.47.", "The resistivity times λ is 14.4 × 10⁻¹⁶ Ω m² at 12° from [101], 16.7 at 6° from [10−1] and 17.6 along b, with a harmonic mean of 16.1.", "The mean plasma frequency is 3.12 eV for the majority spin and 1.50 eV for the minority spin, which add in squares. In these sums the two spins have 0.17 and 0.48 states per eV and atom, with root-mean-square velocities of 5.37 and 1.54 × 10⁵ m/s. With one relaxation time, the current's spin polarisation is 62%, in favour of the majority spin."]}, "run_times": {"this_property": ["r²SCAN single point with band energies, 17 runs (13 atoms, 640 k-points, spin-polarised): from 44 s (bands at 138 k-points) to 1.8 min (bands at 320 k-points) on 16 vCPUs, summing to 18 min.", "BoltzTraP2, band interpolation and Boltzmann transport, 4 runs (13 atoms, 14 bands): from 5 s (138 irreducible k-points) to 36 s (2,682 irreducible k-points) on 4 vCPUs (Intel Xeon), summing to 61 s.", "Together these used 4.9 vCPU-hours."]}}